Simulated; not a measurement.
{"formula": "ErPt2", "space_group": "Fd-3m", "property": "relaxed structure and ground state", "method": {"name": "PBEsol", "program": "VASP 6.6.1", "in_general": "The crystal is relaxed with density functional theory in VASP, a plane-wave PAW code, using PBEsol, a GGA functional, with spin. DFT starts from a learned potential's guess (PET-MAD or PET-OMat) where that lies near the starting structure, and from the starting structure too where the guess goes far. A few collinear magnetic orders are tried wherever a moment survives, and the relaxation keeps the starting symmetry unless such an order lowers it. All this is at 0 K, for perfectly ordered crystals, without zero-point energy, spin–orbit coupling, a Hubbard U or long-range dispersion forces. VASP gives the energies, forces and stresses, and our own optimiser moves the atoms and the cell, with the stress corrected for the finite cutoff.", "caveats": ["Holding 4f in the core can leave false steps in formation energy against La and Lu, which keep it in the valence. We haven't measured them in PBEsol. A frozen 4f shell overstates the lanthanides' contraction. In our r²SCAN tests against measured cells, insulators' volumes were typically 2% too large with Pr or Nd and 1 to 2% too small with Dy to Tm, against 0.5% too large with Y, La or Lu.", "Our PAW files hold the 4f electrons of Er in the core, as those of a trivalent ion, so its 4f moments and levels are left out unless a method treats that shell by name."]}, "notes": ["Er is calculated as trivalent, with its 4f electrons held in the core, so their moment and levels are left out.", "Holding 4f in the core can leave false steps in formation energy against La and Lu, which keep it in the valence. We haven't measured them in PBEsol. A frozen 4f shell overstates the lanthanides' contraction. In our r²SCAN tests against measured cells, insulators' volumes were typically 2% too large with Pr or Nd and 1 to 2% too small with Dy to Tm, against 0.5% too large with Y, La or Lu."], "structure": {"origin_choice": 2, "cell": {"a": 7.554}, "sites": [["Er", "8a", 0.125, 0.125, 0.125], ["Pt", "16d", 0.5, 0.5, 0.5]], "relaxed_in": "PBEsol", "starting_structure": "a measured one from the Crystallography Open Database", "before_relaxation": {"space_group": "Fd-3m", "origin_choice": 2, "cell": {"a": 7.575}, "sites": [["Er", "8a", 0.125, 0.125, 0.125], ["Pt", "16d", 0.5, 0.5, 0.5]]}}, "values": {"volume_Å3_per_atom": 17.96, "density_g_per_cm3": 17.18, "formation_energy_eV_per_atom": -1.124, "band_gap_eV": 0.0, "magnetic_order_without_4f_moments": "none"}, "measured": ["Measured at an unlisted temperature: a = 7.575 Å (Transactions of the Metallurgical Society of AIME 236, 1509, 1966; COD 1524291). The relaxed volume is 0.8% smaller."], "notes_on_the_results": {"notes": ["Relaxed ErPt₂: space group Fd-3m, 6 atoms in the primitive cell, 17.96 Å³ per atom, 17.18 g/cm³", "Neighbours: Er has 12 Pt at 3.13 Å and 4 Er at 3.27 Å. Pt has 6 Pt at 2.67 Å and 6 Er at 3.13 Å [icosahedron].", "Formation energy: −1.124 eV per atom, from hcp Er (space group P6_3/mmc) and fcc Pt (space group Fm-3m).", "Magnetism: no moments. No lower state came from starting with parallel spins. Er's 4f moment is left out, since its 4f electrons are held in the core.", "Band gap (PBEsol): none, so it is a metal. The density of states at the Fermi level, averaged over about 0.1 eV, is 0.57 per eV per atom."]}, "run_times": {"this_calculation": ["VASP, PBEsol single point, 4 runs (6 atoms): from 15 s (6×6×6 k-mesh, light settings) to 21 s (6×6×6 k-mesh, spin-polarised, light settings) on 16 vCPUs, summing to 70 s.", "The learned potential PET-OMat, finite-difference Hessian to precondition DFT's relaxation (6 atoms): 7 s on 4 vCPUs (AMD EPYC).", "VASP, PBEsol relaxation (6 atoms, 6×6×6 k-mesh, 3 steps): 33 s on 16 vCPUs (Intel Xeon).", "VASP, PBEsol single point with band energies (6 atoms, 432 k-points, bands at 45 k-points): 49 s on 16 vCPUs (AMD EPYC).", "Together these used 41 vCPU-minutes."]}}